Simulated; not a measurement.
{"film": "amorphous InGaZnO₄ (cooled at 270 K/ps)", "defect": "one H in an oxygen vacancy", "method": "Plane-wave PAW DFT in VASP 6.6.1, with the potentials In_d, Ga_d_GW, Zn, O and H, at 450 eV, in a periodic amorphous cell of about 72 metal atoms, made self-consistent at the one k-point (¼, ¼, ¼). Each run begins with a rough one in PBEsol, which in a charged cell gives a BRMIX warning, as it starts from neutral atoms. Every run is a single point at a structure that r²SCAN relaxed in our DFT code, in a cell that a learned potential had quenched. A defect's structure is a minimum from a search about one site. It needn't be the lowest there, nor its charge the stable one. The cell has one defect for about 100 O, and a uniform background cancels any charge. Its O are matched to the perfect film's by the least movement, which also names any vacant site, and a distance from the defect is from the nearest of that site and its H. r²SCAN and LAK are meta-GGAs, and HSE06 is a screened hybrid. A quadrupole coupling, as NMR sees it, is C_Q = eQV_zz/h, where V_zz is the largest principal value in size of the electric field gradient at the nucleus, with the atoms at rest and no spin. η is that tensor's asymmetry, from 0 to 1, and near 1 the sign of C_Q means little. Q is 2.85783 for ²H, −25.58 for ¹⁷O, 772 for ¹¹⁵In, 107 for ⁷¹Ga and 122 for ⁶⁷Zn, in mb (Pyykkö, Mol. Phys. 116, 1328, 2018), the last good to 8%. The cores are frozen, so their polarisation is left out. The atoms described are any H, any hydroxyl's O, the nearest metal to any H on metal and, where electrons are trapped, the nearby metal or pair of metals whose spheres gain most s electrons in r²SCAN. Beside an H, those must also match the metals that hold the electrons in our DFT code. If that leaves no O or no metal, the most changed one is added, which is that within 4 Å whose 1s level the defect moves most, up or down. In, Ga and Zn count as bonded to O within 2.65, 2.35 and 2.5 Å, and to H within 2.45, 2.2 and 2.25, and H to O within 1.3.", "film's_making": "The film is modelled by 8 cubic, periodic and stoichiometric cells of 168 atoms, with no surface and no hydrogen of their own. A learned potential cooled each from a melt, at 270 K/ps from 1,900 to 700 K, at no pressure. r²SCAN relaxed the cells to zero pressure, though a cube keeps a shear stress of about 1 GPa, and aged them: it put a vacancy (neutral, and +2) or a proton at each O, or a hydride beside each metal atom, relaxed, undid that and relaxed again, and kept any form that was over 0.04 eV lower with no O–O or metal–metal bond. A wider search can still find lower ones. A sputtered or ALD film isn't made so, and its structure may differ.", "known_errors": "Against PySCF's r²SCAN with all electrons in 11 small molecules, the gradients at In, Ga and Zn were on average 10 to 12% too small with the usual potentials, and 2 to 4% with semicore ones, which free the next s and p shells. With either they were about 4% too small at O, and 3% too large at H. In four cells of amorphous InGaZnO₄, semicore potentials raised In's by 10%, Ga's by 9% and Zn's by 4%. No value here is corrected for that. In five defects' cells with the usual potentials, a cutoff of 600 eV or four k-points moved an element's in r²SCAN by under 1% on average. No larger cell was tried, and no second code has repeated a film.", "lab_check": "Against seven measured couplings of Zn, Ga and O in crystalline oxides and hydroxides, r²SCAN's median miss was 20%, which misses our bar of 15%, LAK's 20% and HSE06's 18%. r²SCAN's were 20 to 26% too small at three Ga, 43% at the one Zn, and up to 17% too large at three O. With semicore potentials, which we tried afterwards, its median miss was 18%. We found none at In or H, or in a film.", "series": "Quadrupole couplings: single H atoms in oxygen vacancies in amorphous InGaZnO₄ (cooled at 270 K/ps)", "cell": {"name": "cell 7, site 73", "atoms_with_no_defect": "In24 Ga24 Zn24 O96", "side_Å": 12.9, "film's_density_g/cm³": 5.75}, "charge": "+1", "hydrogen_is": "H on metal", "metals_about_the_vacant_site_in_the_perfect_film": "In2Ga2", "atoms_within_4_Å_of_the_defect_or_described_below,_by_their_numbers_in_this_cell,_xyz_in_Å": "the vacant site: -0.30 -0.02 -0.46; H 167: 0.00 0.00 0.00; Ga 34: 0.92 1.36 -0.47; In 3: -1.16 -1.29 0.92; O 99: 0.90 0.37 -2.21; Ga 40: 0.32 -1.43 -2.23; O 98: -0.84 -2.36 -1.13; O 86: 0.65 2.02 1.36; In 17: -2.33 1.44 -0.91; O 149: -2.78 -0.55 -0.23; O 100: -0.42 2.55 -1.10; O 127: 0.57 -2.50 1.39; O 164: -1.58 0.02 2.48; O 117: 2.88 -0.74 0.52; In 10: 0.16 0.91 3.00; O 80: -2.43 0.62 -2.92; O 148: 2.71 1.88 -0.50; Ga 39: 2.38 -2.26 1.52; O 87: -2.41 2.63 0.83; O 125: 2.03 -2.20 -2.32; Zn 68: -2.95 -2.68 -1.11; Ga 25: 3.57 1.00 0.91; Zn 51: 3.42 -1.01 -1.41; O 113: -0.43 -1.72 -3.92; In 2: -0.58 3.72 0.94", "nuclei": [{"nucleus": "²H of atom 167", "is": "an H on metal", "neighbours_(and_how_many_O_each_metal_has)": "Ga at 1.71 Å (4 O), In at 1.97 Å (5 O); nearest O at 2.42 and 2.52 Å", "C_Q_MHz": {"r²SCAN": 0.074, "LAK": 0.076, "HSE06": 0.076}, "η": {"r²SCAN": 0.05, "LAK": 0.05, "HSE06": 0.04}}, {"nucleus": "¹⁷O of atom 99", "is": "the most changed O within 4 Å", "neighbours_(and_how_many_O_each_metal_has)": "Ga at 1.88 Å (4 O), Ga at 1.89 Å (4 O), Ga at 2.01 Å (4 O)", "from_the_defect_Å": 2.16, "in_the_perfect_film": "Ga at 1.80 Å (4 O), Ga at 1.95 Å (5 O), Ga at 1.99 Å (5 O)", "moved_from_there_Å": 0.28, "in_the_perfect_film_in_r²SCAN": {"C_Q_MHz": 4.5, "η": 0.41}, "C_Q_MHz": {"r²SCAN": 5.72, "LAK": 5.4, "HSE06": 5.88}, "η": {"r²SCAN": 0.38, "LAK": 0.41, "HSE06": 0.37}}, {"nucleus": "⁷¹Ga of atom 34", "is": "the nearest metal to an H on metal", "neighbours": "O at 1.86, 1.91, 1.96 and 2.01 Å; H at 1.71 Å; nearest metal Ga at 3.01 Å", "from_the_defect_Å": 1.71, "in_the_perfect_film": "O at 1.88, 1.90, 1.90, 1.99 and 2.00 Å; nearest metal Ga at 3.04 Å", "moved_from_there_Å": 0.16, "in_the_perfect_film_in_r²SCAN": {"C_Q_MHz": -17.0, "η": 0.97}, "C_Q_MHz": {"r²SCAN": 14.8, "LAK": 14.8, "HSE06": 15.5}, "η": {"r²SCAN": 0.73, "LAK": 0.76, "HSE06": 0.71}}], "other_atoms_within_4_Å": {"columns": "the atom (and its neighbours), its distance from the defect in Å, C_Q in MHz in the perfect film in r²SCAN, the same here in r²SCAN, LAK and HSE06, and η here in r²SCAN", "rows": ["In 3 (5 O and 1 H, was 6 O) 1.97 109 104 102 112 0.80", "Ga 40 (4 O, was 5 O) 2.35 16.1 -13.9 -13.9 -14.5 0.59", "O 98 (InGaZn2) 2.49 3.57 4.54 4.31 4.70 0.89", "O 86 (In2Ga) 2.52 5.28 5.40 5.07 5.60 0.51", "In 17 (5 O, was 6 O) 2.54 -135 -184 -183 -195 0.10", "O 149 (In2GaZn) 2.55 2.98 4.03 3.80 4.26 0.56", "O 100 (In2Ga2) 2.66 3.15 4.19 3.97 4.30 0.55", "O 127 (InGa2) 2.92 5.05 5.08 4.73 5.31 0.49", "O 164 (In2Zn) 2.94 6.04 6.18 5.66 6.44 0.25", "O 117 (Ga2Zn) 3.02 5.01 5.04 4.80 5.14 0.84", "In 10 (4 O) 3.14 189 169 166 179 0.38", "O 80 (In3Zn) 3.32 2.02 -1.91 -1.78 -1.93 0.95", "O 148 (InGa2) 3.34 5.57 5.67 5.40 5.85 0.19", "Ga 39 (4 O) 3.62 18.3 18.6 18.6 19.3 0.64", "O 87 (In2Ga) 3.63 5.17 5.07 4.71 5.31 0.29", "O 125 (InGaZn2) 3.69 2.43 2.67 2.59 2.75 0.53", "Zn 68 (5 O) 3.81 -6.5 -10.2 -10.3 -10.5 0.74", "Ga 25 (4 O) 3.81 20.1 19.1 19.1 19.8 0.46", "Zn 51 (4 O) 3.83 18.2 17.3 17.5 17.5 0.88", "O 113 (GaZn3) 3.86 -2.41 2.65 2.53 2.74 0.76", "In 2 (6 O) 3.88 185 228 224 238 0.60"]}, "run_times": ["r²SCAN ground state, with core levels and field gradients, in VASP, 2 runs (168 atoms): 680 to 706 s each on 16 vCPUs (AMD EPYC, Intel Xeon).", "LAK ground state, with core levels and field gradients, in VASP (168 atoms): 766 s on 16 vCPUs (Intel Xeon).", "HSE06 ground state, with core levels and field gradients, in VASP (168 atoms): 2,963 s on 16 vCPUs (AMD EPYC)."]}